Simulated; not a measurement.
{"formula": "Mn3GeN", "space_group": "I4/mcm", "property": "magnetic moments under pressure", "method": {"name": "r²SCAN, from cells of slightly less and more volume with the shape and atoms relaxed, at 0 K", "program": "dft", "known_error": "In our tests of r²SCAN on three strongly magnetic metals, the net moment's fall with pressure was within 12% of the measured one in two of them, but three times too small in YFe₂, and in 29 crystals whose d ln m/d ln V was 1 or more, another meta-GGA found no magnetic order in half, and typically differed by a factor of two in the rest."}, "notes": ["r²SCAN can give V, Cr or Mn moments that are too large, or that the real metal lacks, and may then make it far too soft. In one test, on ten metals in which a third or more of the atoms were of those elements and had at least 1 μB, three bulk moduli were 24 to 43% below the measured ones, and the rest within 18%.", "The remaining notes are on the crystal's structure and ground state.", "r²SCAN can give a metal moments that are too large, or that the real one lacks, and can choose the wrong order.", "r²SCAN's large moments on Mn made several metals' volumes over 5% too large in our tests."], "structure": {"cell": {"a": 5.534, "c": 8.19}, "sites": [["Mn", "4a", 0, 0, 0.25], ["Mn", "8h", 0.201, 0.701, 0], ["Ge", "4b", 0, 0.5, 0.25], ["N", "4c", 0, 0, 0]], "relaxed_in": "r²SCAN", "starting_structure": "a calculated one from the Materials Project"}, "values": {"log_moment_slope_with_log_volume": 0.9, "hydrostatic_bulk_modulus_GPa": 102}, "ground_state": {"method": "r²SCAN", "program": "dft", "energy_above_hull_meV_per_atom": 9, "magnetic_order": "ferrimagnetic"}, "notes_on_the_results": {"notes": ["With 2% less and more volume (steps of 0.02 in ln V), and the shape and atoms relaxed, in the same magnetic order, the pressure changes by +2.09 and −1.99 GPa, which is a bulk modulus of 102 GPa. Each 1% of volume changes a by 0.36% and c by 0.29%.", "The integral of the spin density's size, which is 2.25 μB per atom, changes by −1.87% when squeezed and by +1.72% when stretched, so d ln m/d ln V is 0.90. The net moment changes by −0.082 and +0.067 μB per formula unit.", "The remaining notes are on the crystal's structure and ground state.", "The crystal lies 9 meV per atom above another structure of this formula, one built by analogy with a form of V₃GeN, in space group Cmcm."]}, "run_times": {"this_property": ["r²SCAN relaxation in a fixed cell, 5 runs (10 atoms, 9×9×9 k-mesh, spin-polarised): from 18 s to 30 s (both of those: 1 step) on 16 vCPUs (Intel Xeon), summing to 2.0 min."]}}